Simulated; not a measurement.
{"formula": "LiCuTe", "space_group": "P4/nmm", "property": "effective masses", "method": {"name": "r²SCAN without spin–orbit coupling or phonons, as the bare bands' conductivity masses, averaged over each edge's carriers at 300 K", "program": "The DFT code and BoltzTraP2 26.3.1", "known_error": "In our tests against HSE06 with spin–orbit coupling, r²SCAN's mean masses were 8% off for the electrons of 12 semiconductors and 13% off for the holes of nine, which were mostly too light."}, "notes": ["A carrier's mass is the harmonic mean over directions.", "The distance to the next band is the least at one k-point, among the states within 0.1 eV of the edge.", "Spin–orbit coupling on its heavy atoms can change the masses markedly.", "Spin–orbit coupling splits a degenerate valence top, and can make the holes' density-of-states mass lighter.", "Coordinates of k are in the reciprocal axes of the conventional cell.", "The remaining notes are on the crystal's structure and ground state.", "r²SCAN puts Cu's and Ag's filled d levels too high, so such a compound's gap is typically 0.6 to 1.1 eV too narrow, and can close.", "With spin–orbit coupling a gap in r²SCAN is usually too narrow, so it needn't be nearer the real one than the gap without."], "caution": "The crystal's structure or ground state is in some doubt; see the notes after the results.", "values": {"electron_mass_mₑ": 0.29, "electron_masses_by_direction_mₑ": {"in the ab plane": 0.29, "along c": 0.28}, "electron_density_of_states_mass_mₑ": 0.9, "effective_density_of_conduction_states_at_300_K_per_cm3": 2.2e+19, "conduction_bottom_at": "near k = (0.47, 0, 0.5)", "distance_to_the_next_conduction_band_eV": 0.0, "hole_mass_mₑ": 0.4, "hole_masses_by_direction_mₑ": {"in the ab plane": 0.33, "along c": 0.68}, "hole_density_of_states_mass_mₑ": 1.7, "effective_density_of_valence_states_at_300_K_per_cm3": 5.3e+19, "valence_top_at": "Γ", "distance_to_the_next_valence_band_eV": 0.0}, "structure": {"origin_choice": 2, "cell": {"a": 4.18, "c": 6.571}, "sites": [["Li", "2c", 0.25, 0.25, 0.3069], ["Cu", "2a", 0.75, 0.25, 0], ["Te", "2c", 0.25, 0.25, 0.7474]], "relaxed_in": "r²SCAN", "starting_structure": "a guess, made by putting other elements into another crystal's structure, and relaxing or resizing it with learned potentials"}, "ground_state": {"method": "r²SCAN", "program": "dft", "energy_above_hull_meV_per_atom": 39, "magnetic_order": "none"}, "notes_on_the_results": {"notes": ["Two bands meet at the valence top, to within 5 meV.", "The remaining notes are on the crystal's structure and ground state.", "Another structure of this formula, one from OQMD in space group F-43m, lies 23 meV per atom below the crystal."]}, "run_times": {"this_property": ["r²SCAN single point with band energies, 7 runs (6 atoms, 72 k-points): from 7 s (bands at 248 k-points) to 36 s (bands at 272 k-points) on 4 vCPUs (Intel Xeon), summing to 2.0 min.", "BoltzTraP2, band interpolation and Boltzmann transport (6 atoms, 4 bands, 786 irreducible k-points): 45 s on 4 vCPUs (AMD EPYC).", "Together these used 11 vCPU-minutes."]}}